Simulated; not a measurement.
{"formula": "BaSnSi3O9", "space_group": "P-6c2", "property": "point defect", "of": {"defect": "F on O's site", "site": ["O", "12l", 0.0873, 0.41, 0.1144]}, "method": {"name": "HSE06 supercell at one k-point, with the atoms held where r²SCAN left them after a search in PBEsol, and corrected for its size", "program": "VASP 6.6.1, with our DFT code for the band gap and the permittivities, and pydefect 0.10.1 for the correction", "known_error": "Twenty donors' levels were 0.13 eV from measured ones on average, but the eight deeper than 0.1 eV were 0.3 off and the worst 1.2."}, "notes": ["Charges from +1 to −1 were calculated, in a supercell of 84 atoms whose images lie 9.9 Å apart. There, at one mean-value k-point, away from Γ, VASP relaxed twelve defect structures with PBEsol, and then, with r²SCAN, the best at each charge that the defect held. A relaxation stops, often at its first step in the second functional, once it is predicted to gain under 4 meV more in the first or 8 meV in the second, and that gain is counted. One that runs out of steps may have up to 50 meV left. The size correction (after Kumagai and Oba) uses a static permittivity of 7.2 to 8.1 by axis. Of two sites it is on the one that is lowest at a charge of +1, by 0.91 eV in PBEsol. Its other charges were started only there, and on another site its levels may differ.", "VASP then ran HSE06 on three of the defect's structures and on the perfect cell, with the atoms held. Those are the states that were stable in r²SCAN or might become so, and the hybrid hasn't tested any other charge. The valence-band top is the perfect cell's highest level, moved by r²SCAN's step from its k-point to the true top, and the gap of 5.8 eV is HSE06's by our DFT code. These values leave out spin–orbit coupling, which hardly changes the ground state's gap.", "Only the nearest neighbours are listed, so longer bonds may be left out.", "The remaining notes are on the crystal's structure and ground state.", "The gap in r²SCAN is typically 20 to 30% too narrow, by our tests."], "caution": "Some of these results are doubtful; see the notes after them.", "values": {"host_band_gap_eV": 5.8, "stable_charges": [1, -1], "transition_levels": [{"charges": "+1/-1", "above_valence_band_eV": 4.62, "below_conduction_band_eV": 1.18}]}, "structure": {"cell": {"a": 6.753, "c": 9.888}, "sites": [["Ba", "2a", 0, 0, 0], ["Sn", "2c", "1/3", "2/3", 0], ["Si", "6k", 0.4479, 0.0503, 0.25], ["O", "6k", 0.4173, 0.2774, 0.25], ["O", "12l", 0.0873, 0.41, 0.1144]], "relaxed_in": "r²SCAN", "starting_structure": "a measured one from the Crystallography Open Database"}, "ground_state": {"method": "r²SCAN", "program": "our DFT code", "energy_above_hull_meV_per_atom": 0, "magnetic_order": "none"}, "notes_on_the_results": {"notes": ["As the Fermi level rises through the gap, the defect's charge goes from +1 to −1. (+1/−1) lies 4.62 eV above the valence-band top and 1.18 eV below the conduction-band bottom. It takes more than one electron at once (negative U), and there the charge 0 lies 0.19 eV higher.", "Counting from the valence-band top, the study from r²SCAN's energies, in the same gap, has (+1/−1) at 4.56 eV.", "At a charge of +1, it has 1 Si at 1.66 Å, where O had 1 Si at 1.61 Å and 1 Sn at 2.04 Å (of which 1 Sn is now 2.33 Å away). At a charge of −1, it has 1 Si at 1.84 Å and 1 Ba at 2.53 Å, where O had 1 Si at 1.61 Å and 1 Sn at 2.04 Å (of which 1 Sn is now 3.15 Å away), and lies 1.7 Å off the site.", "HSE06 often makes so wide a gap too narrow, by a few tenths of an eV or, in the widest, by over 2 eV, so levels may lie further from one edge or both than is given, and one just inside the true gap may be missed."]}, "run_times": {"this_property": ["Our DFT code, r²SCAN single point (28 atoms, 48 k-points): 6 s on 16 vCPUs (AMD EPYC).", "Our DFT code, HSE06 single point with band energies (28 atoms, 18 k-points, bands at 1 k-point): 85 s on 16 vCPUs (AMD EPYC).", "Our DFT code, r²SCAN single point with band energies (28 atoms, 75 k-points, bands at 4 k-points): 21 s on 4 vCPUs (AMD EPYC).", "Our DFT code, r²SCAN DFPT Γ-point phonons, permittivity and Born charges with their ground state (28 atoms, 48 k-points, further k-points of its own for the field's response): 3.0 min on 4 vCPUs (AMD EPYC 9R45).", "pydefect, finite-size charge corrections, 13 runs: 2 to 4 s each on 4 vCPUs (AMD EPYC), summing to 38 s.", "Its runs, timed or not, include those on the perfect crystal, and the semilocal search for the defect's structures."]}}